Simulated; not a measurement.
{"formula": "C6H8BaN6O8", "space_group": "P-1", "property": "electric field gradients and quadrupole couplings", "method": {"name": "r²SCAN+rVV10", "program": "dft", "known_error": "In our tests on 74 crystals, 83 quadrupole couplings of various elements lay typically 10% from the measured ones, and within 25% four times in five, though small ones can be far off."}, "notes": ["The gradients are for atoms at rest. Vzz is the tensor's principal value of largest size. A coupling is the size of eQVzz/h, for the isotope's tabulated quadrupole moment Q (Stone, IAEA, INDC(NDS)-0833, 2021). A site's number counts its element's sites in the structure's order.", "Our tests had no ²H, and no ¹⁴N in a molecule. Where water or a CH₃, NH₃ or NH₄ group turns, a measured coupling is an average, and can be far smaller.", "The remaining notes are on the crystal's structure and ground state.", "The gap in r²SCAN+rVV10 is typically 20 to 30% too narrow, by our tests."], "caution": "Some of these results are doubtful; see the notes after them.", "values": {"sites": {"Ba": {"Vzz_1e21_V_per_m2": -7.4, "asymmetry": 0.58, "isotope": "137Ba", "quadrupole_coupling_size_MHz": 42.2, "highest_NQR_line_MHz": 22.3}, "C1": {"Vzz_1e21_V_per_m2": 2.71, "asymmetry": 0.83}, "C2": {"Vzz_1e21_V_per_m2": 2.76, "asymmetry": 0.79}, "C3": {"Vzz_1e21_V_per_m2": 2.63, "asymmetry": 0.3}, "C4": {"Vzz_1e21_V_per_m2": 2.8, "asymmetry": 0.82}, "C5": {"Vzz_1e21_V_per_m2": 2.6, "asymmetry": 0.37}, "C6": {"Vzz_1e21_V_per_m2": 2.73, "asymmetry": 0.86}, "O1": {"Vzz_1e21_V_per_m2": -11.8, "asymmetry": 0.83, "isotope": "17O", "quadrupole_coupling_size_MHz": 7.32, "highest_NQR_line_MHz": 1.99}, "O2": {"Vzz_1e21_V_per_m2": -11.8, "asymmetry": 0.84, "isotope": "17O", "quadrupole_coupling_size_MHz": 7.33, "highest_NQR_line_MHz": 1.99}, "O3": {"Vzz_1e21_V_per_m2": -13.6, "asymmetry": 0.84, "isotope": "17O", "quadrupole_coupling_size_MHz": 8.42, "highest_NQR_line_MHz": 2.29}, "O4": {"Vzz_1e21_V_per_m2": -14.2, "asymmetry": 0.79, "isotope": "17O", "quadrupole_coupling_size_MHz": 8.79, "highest_NQR_line_MHz": 2.41}, "O5": {"Vzz_1e21_V_per_m2": -12.0, "asymmetry": 0.86, "isotope": "17O", "quadrupole_coupling_size_MHz": 7.45, "highest_NQR_line_MHz": 2.02}, "O6": {"Vzz_1e21_V_per_m2": -13.9, "asymmetry": 0.49, "isotope": "17O", "quadrupole_coupling_size_MHz": 8.62, "highest_NQR_line_MHz": 2.48}, "O7": {"Vzz_1e21_V_per_m2": -12.4, "asymmetry": 0.78, "isotope": "17O", "quadrupole_coupling_size_MHz": 7.68, "highest_NQR_line_MHz": 2.11}, "O8": {"Vzz_1e21_V_per_m2": -12.8, "asymmetry": 0.65, "isotope": "17O", "quadrupole_coupling_size_MHz": 7.95, "highest_NQR_line_MHz": 2.23}, "N1": {"Vzz_1e21_V_per_m2": -6.34, "asymmetry": 0.5, "Vzz_axis": "at 90° to the line to its nearest atom, an H", "isotope": "14N", "quadrupole_coupling_size_MHz": 3.14, "highest_NQR_line_MHz": 2.74}, "N2": {"Vzz_1e21_V_per_m2": 6.05, "asymmetry": 0.94, "Vzz_axis": "at 30° to its shortest bond (to C)", "isotope": "14N", "quadrupole_coupling_size_MHz": 2.99, "highest_NQR_line_MHz": 2.94}, "N3": {"Vzz_1e21_V_per_m2": -6.31, "asymmetry": 0.49, "Vzz_axis": "at 88° to the line to its nearest atom, an H", "isotope": "14N", "quadrupole_coupling_size_MHz": 3.12, "highest_NQR_line_MHz": 2.72}, "N4": {"Vzz_1e21_V_per_m2": 5.98, "asymmetry": 0.93, "Vzz_axis": "at 30° to its shortest bond (to C)", "isotope": "14N", "quadrupole_coupling_size_MHz": 2.95, "highest_NQR_line_MHz": 2.9}, "N5": {"Vzz_1e21_V_per_m2": -6.32, "asymmetry": 0.41, "Vzz_axis": "at 89° to the line to its nearest atom, an H", "isotope": "14N", "quadrupole_coupling_size_MHz": 3.12, "highest_NQR_line_MHz": 2.67}, "N6": {"Vzz_1e21_V_per_m2": -6.67, "asymmetry": 0.38, "Vzz_axis": "at 88° to the line to its nearest atom, an H", "isotope": "14N", "quadrupole_coupling_size_MHz": 3.3, "highest_NQR_line_MHz": 2.79}, "H1": {"Vzz_1e21_V_per_m2": 2.29, "asymmetry": 0.23, "isotope": "2H", "quadrupole_coupling_size_MHz": 0.158, "highest_NQR_line_MHz": 0.128}, "H2": {"Vzz_1e21_V_per_m2": 2.42, "asymmetry": 0.23, "isotope": "2H", "quadrupole_coupling_size_MHz": 0.167, "highest_NQR_line_MHz": 0.135}, "H3": {"Vzz_1e21_V_per_m2": 3.61, "asymmetry": 0.12, "isotope": "2H", "quadrupole_coupling_size_MHz": 0.249, "highest_NQR_line_MHz": 0.195}, "H4": {"Vzz_1e21_V_per_m2": 3.83, "asymmetry": 0.11, "isotope": "2H", "quadrupole_coupling_size_MHz": 0.265, "highest_NQR_line_MHz": 0.206}, "H5": {"Vzz_1e21_V_per_m2": 3.91, "asymmetry": 0.1, "isotope": "2H", "quadrupole_coupling_size_MHz": 0.271, "highest_NQR_line_MHz": 0.21}, "H6": {"Vzz_1e21_V_per_m2": 3.63, "asymmetry": 0.12, "isotope": "2H", "quadrupole_coupling_size_MHz": 0.251, "highest_NQR_line_MHz": 0.196}, "H7": {"Vzz_1e21_V_per_m2": 2.7, "asymmetry": 0.2, "isotope": "2H", "quadrupole_coupling_size_MHz": 0.186, "highest_NQR_line_MHz": 0.149}, "H8": {"Vzz_1e21_V_per_m2": 2.77, "asymmetry": 0.21, "isotope": "2H", "quadrupole_coupling_size_MHz": 0.191, "highest_NQR_line_MHz": 0.153}}}, "structure": {"cell": {"a": 7.079, "b": 8.578, "c": 9.364, "alpha": 84.45, "beta": 81.58, "gamma": 80.26}, "sites": [["Ba", "2i", 0.1151, 0.2337, 0.5013], ["C", "2i", 0.0578, 0.6924, 0.8119], ["C", "2i", 0.1913, 0.0777, 0.8297], ["C", "2i", 0.2487, 0.517, 0.9714], ["C", "2i", 0.2812, 0.4865, 0.7147], ["C", "2i", 0.3633, 0.887, 0.9901], ["C", "2i", 0.4218, 0.8796, 0.7287], ["O", "2i", 0.0659, 0.1982, 0.8173], ["O", "2i", 0.0712, 0.1896, 0.2007], ["O", "2i", 0.1894, 0.5419, 0.3757], ["O", "2i", 0.2338, 0.9081, 0.4155], ["O", "2i", 0.2942, 0.472, 0.0933], ["O", "2i", 0.3646, 0.4049, 0.6149], ["O", "2i", 0.3959, 0.8334, 0.1131], ["O", "2i", 0.489, 0.1938, 0.375], ["N", "2i", 0.1103, 0.6439, 0.9484], ["N", "2i", 0.1442, 0.6136, 0.6974], ["N", "2i", 0.2265, 0.0153, 0.9671], ["N", "2i", 0.2883, 0.0086, 0.7128], ["N", "2i", 0.3328, 0.4424, 0.8521], ["N", "2i", 0.4612, 0.8232, 0.8676], ["H", "2i", 0.0424, 0.7055, 0.0374], ["H", "2i", 0.1599, 0.0759, 0.0566], ["H", "2i", 0.2275, 0.5384, 0.2715], ["H", "2i", 0.2822, 0.8857, 0.3156], ["H", "2i", 0.3067, 0.5342, 0.4203], ["H", "2i", 0.3388, 0.8632, 0.4716], ["H", "2i", 0.4371, 0.3443, 0.8637], ["H", "2i", 0.4393, 0.2782, 0.1217]], "relaxed_in": "r²SCAN+rVV10", "starting_structure": "a calculated one from the Materials Project"}, "ground_state": {"method": "r²SCAN+rVV10", "program": "dft", "energy_above_hull_meV_per_atom": 9, "magnetic_order": "none"}, "notes_on_the_results": {"notes": ["By Löwdin's projections, N1's p orbital along the axis of Vzz holds 1.58 electrons, and the two across it 1.26 each on average; N5's p orbital along the axis of Vzz holds 1.57 electrons, and the two across it 1.26 each on average; N6's p orbital along the axis of Vzz holds 1.58 electrons, and the two across it 1.25 each on average. These counts move charge from anions to cations, so they compare only between sites with like neighbours, and to about 0.03 electron. In our tests such counts followed large changes of a gradient, but not always those of about 10%.", "Where the asymmetry is near 1, Vzz's sign and axis say little."]}, "run_times": {"this_property": ["r²SCAN+rVV10 single point with electric field gradients (58 atoms, 72 k-points): 26 s on 16 vCPUs (AMD EPYC).", "r²SCAN+rVV10 single point (58 atoms, 72 k-points): 56 s on 16 vCPUs (AMD EPYC).", "Together these used 22 vCPU-minutes."]}}